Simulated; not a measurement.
{"formula": "Mg14CdZnO16", "space_group": "Pmmm", "property": "Seebeck coefficient against doping and temperature", "of": {"carriers": "electrons"}, "method": {"name": "Boltzmann equation at a constant relaxation time, on r²SCAN's bands with spin–orbit coupling", "program": "The DFT code and BoltzTraP2 26.3.1", "known_error": "In our only tests with gaps over 1 eV in r²SCAN, on three oxides and TiCoSb, whose gaps reach 2.2 eV, it fell short of all 14 measured coefficients, typically by a third. Our checks add no k-points between the lines that a note describes, so a value can occasionally be off by several times what they show, above all where many bands cross near an edge, as in a supercell."}, "notes": ["But for a few atoms, the crystal's cell is nearly 16 copies of a smaller one. The smaller cell's bands and phonon branches are folded into this one's zone, so a gap may be direct, or a state or mode lie at Γ, only by that folding.", "Each mass is that of one parabolic band with as many electrons and the same conductivity or Seebeck coefficient.", "The values without an axis are for grains of all orientations side by side.", "While one sign of carrier conducts, the coefficient depends on how the relaxation time changes with energy, and not on its length. The second set of values has scattering in proportion to the density of states, which in doped crystals missed measurements by more, nearly always falling short, and sometimes had the wrong sign.", "The highest power factor is sought among the dopings of 10¹⁷ to 10²¹ per cm³ that give the coefficient the carriers' own sign, and leave the Fermi level within 0.5 eV of the gap.", "Doping only moves the Fermi level in the static crystal's bands, which is crude at 10²¹ per cm³. Phonon drag and polarons are left out, and whether the crystal can be so doped or so heated isn't calculated.", "The remaining notes are on the crystal's structure and ground state.", "The gap in r²SCAN is typically 20 to 30% too narrow, by our tests."], "caution": "Some of these results are doubtful; see the notes after them.", "structure": {"cell": {"a": 4.261, "b": 8.492, "c": 8.517}, "sites": [["Mg", "1a", 0, 0, 0], ["Mg", "1e", 0, 0.5, 0], ["Mg", "2o", 0.5, 0.2507, 0], ["Mg", "2p", 0.5, 0.2558, 0.5], ["Mg", "2s", 0.5, 0, 0.2448], ["Mg", "2t", 0.5, 0.5, 0.2494], ["Mg", "4u", 0, 0.2529, 0.2471], ["Cd", "1c", 0, 0, 0.5], ["Zn", "1g", 0, 0.5, 0.5], ["O", "1b", 0.5, 0, 0], ["O", "1d", 0.5, 0, 0.5], ["O", "1f", 0.5, 0.5, 0], ["O", "1h", 0.5, 0.5, 0.5], ["O", "2m", 0, 0.2517, 0], ["O", "2n", 0, 0.264, 0.5], ["O", "2q", 0, 0, 0.2352], ["O", "2r", 0, 0.5, 0.2429], ["O", "4v", 0.5, 0.2497, 0.251]], "relaxed_in": "r²SCAN", "starting_structure": "a calculated one from the Alexandria database"}, "values": {"net_doping_per_cm3": [1e+18, 1e+19, 1e+20, 1e+21], "seebeck_coefficient_microvolt_per_K": {"300 K": [-362, -176, -51, null], "600 K": [-453, -259, -97, null], "900 K": [-506, -310, -134, null]}, "seebeck_coefficient_with_scattering_by_density_of_states_microvolt_per_K": {"300 K": [-317, -137, -30, null], "600 K": [-404, -213, -62, null], "900 K": [-455, -260, -91, null]}, "seebeck_coefficient_by_axis_microvolt_per_K": {"a": {"300 K": [-363, -177, -52, null], "600 K": [-454, -260, -98, null], "900 K": [-508, -313, -137, null]}, "b": {"300 K": [-363, -176, -51, null], "600 K": [-453, -260, -98, null], "900 K": [-508, -312, -136, null]}, "c": {"300 K": [-361, -175, -50, null], "600 K": [-450, -256, -94, null], "900 K": [-502, -306, -128, null]}}, "conductivity_over_relaxation_time_1e18_per_ohm_m_s": {"300 K": [0.077, 0.76, 7.1, null], "600 K": [0.074, 0.74, 6.9, null], "900 K": [0.072, 0.71, 6.8, null]}, "conductivity_over_relaxation_time_by_axis_1e18_per_ohm_m_s": {"a": {"300 K": [0.08, 0.79, 7.5, null], "600 K": [0.078, 0.77, 7.4, null], "900 K": [0.076, 0.75, 7.2, null]}, "b": {"300 K": [0.078, 0.78, 7.3, null], "600 K": [0.076, 0.76, 7.2, null], "900 K": [0.074, 0.73, 7.0, null]}, "c": {"300 K": [0.072, 0.71, 6.4, null], "600 K": [0.068, 0.68, 6.3, null], "900 K": [0.065, 0.65, 6.0, null]}}, "fermi_level_above_the_conduction_band_bottom_eV": {"300 K": [-0.04, 0.03, 0.21, null], "600 K": [-0.14, -0.01, 0.19, null], "900 K": [-0.26, -0.08, 0.17, null]}, "conductivity_mass_in_electron_masses": {"300 K": [0.37, 0.37, 0.4, null], "600 K": [0.38, 0.38, 0.41, null], "900 K": [0.39, 0.4, 0.42, null]}, "seebeck_mass_in_electron_masses": {"300 K": [0.36, 0.36, 0.37, null], "600 K": [0.36, 0.36, 0.37, null], "900 K": [0.37, 0.37, 0.38, null]}, "highest_power_factor_over_relaxation_time_1e10_W_per_m_K2_s": {"300 K": 2.5, "600 K": 6.8, "900 K": 12}, "doping_at_that_power_factor_per_cm3": {"300 K": 2e+19, "600 K": 5e+19, "900 K": 1e+20}, "seebeck_coefficient_at_that_power_factor_microvolt_per_K": {"300 K": -134, "600 K": -133, "900 K": -137}, "gap_of_these_bands_eV": 3.12}, "ground_state": {"method": "r²SCAN", "program": "dft", "energy_above_hull_meV_per_atom": 37, "magnetic_order": "none"}, "notes_on_the_results": {"notes": ["The bands have a gap of 3.12 eV, against a gap of 3.12 eV without spin–orbit coupling.", "Within 0.3 eV of their bottom, the conduction bands have minima at Γ (one valley).", "The sums count the calculated bands' states within 1.2 eV of the band edges, with BoltzTraP2's limit on the Fermi function's argument (fd._FD_XMAX) set to 60. For the second set, our script finds the mean squared velocity at each energy in bins of 0.005 meV, on up to eight randomly shifted k-meshes.", "BoltzTraP2 interpolated the bands from 362 k-points that symmetry leaves distinct, and misses further points near the edges by about 1 meV. The crystal's lattice planes lie up to 8.5 Å apart, so each k-point near a band edge was put on a line of 12 across the zone, at right angles to those planes. As a check, the sums were repeated with lines of half as many, and with a Fourier series that is smoother from one line to the next, each time with other random shifts. That changes the given tables of Seebeck coefficients and conductivities by 1% or less, with a coefficient's size taken as at least 86 μV/K and at most 500.", "A null Seebeck coefficient at one doping is where the Fermi level would lie over 0.5 eV beyond the gap, which wasn't calculated."]}, "run_times": {"this_property": ["r²SCAN+SOC single point with band energies, 3 runs (32 atoms, 32 k-points): from 63 s (bands at 28 k-points) to 86 s (bands at 107 k-points) on 16 vCPUs (AMD EPYC), summing to 3.8 min.", "r²SCAN+SOC single point with band energies, 2 runs (32 atoms, 32 k-points): 66 s (bands at 80 k-points) and 75 s (bands at 79 k-points) on 16 vCPUs (Intel Xeon).", "BoltzTraP2, band interpolation and Boltzmann transport, 3 runs (32 atoms, 4 bands): from 8 s (362 irreducible k-points) to 10 s (282 irreducible k-points) on 4 vCPUs (AMD EPYC), summing to 27 s.", "BoltzTraP2, band interpolation and search for valleys (32 atoms, 4 bands, 209 irreducible k-points): 2 s on 4 vCPUs (AMD EPYC).", "Together these used 1.7 vCPU-hours."]}}